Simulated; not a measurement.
{"formula": "Sc2Pd6B", "space_group": "P4/mmm", "property": "Bader charges", "method": {"name": "r²SCAN, with Bader's analysis of the density", "program": "our DFT code", "known_error": "In our tests on over 100 crystals, our DFT code's and VASP's mean charges of an element differed by 0.01 e in the median, and by about 0.3 e at most, in perchlorates, where our DFT code's match a calculation with all the electrons."}, "notes": ["Sites are numbered by element in the order of the structure's list, and are given only where an element's atoms differ by 0.05 e or more.", "A Bader charge is not an oxidation state: in a salt it's usually smaller, and in an alloy it also counts how the atoms share the space.", "Our own script averages the atoms' charges, and gives any maximum of the density on a bond between two like atoms of a non-metal or metalloid to those atoms.", "Electrons between the atoms, as in an electride, count as an atom's unless the density has a maximum there."], "structure": {"cell": {"a": 4.175, "c": 7.799}, "sites": [["Sc", "2g", 0, 0, 0.2624], ["Pd", "2e", 0, 0.5, 0.5], ["Pd", "2f", 0, 0.5, 0], ["Pd", "2h", 0.5, 0.5, 0.2629], ["B", "1c", 0.5, 0.5, 0]], "relaxed_in": "r²SCAN", "starting_structure": "a calculated one, made by putting other elements into a structure from the Materials Project or the Crystallography Open Database and relaxing it with the learned potential PET-OMat"}, "values": {"mean_charges_e": {"Sc": 1.7, "Pd": -0.59, "B": 0.16}, "charges_of_unlike_sites_e": {"Pd1": -0.65, "Pd2": -0.59, "Pd3": -0.54}, "mean_basin_volumes_Å3": {"Sc": 10.4, "Pd": 18.2, "B": 6.1}}, "ground_state": {"method": "r²SCAN", "program": "our DFT code", "energy_above_hull_meV_per_atom": 50, "magnetic_order": "none"}, "notes_on_the_results": {"notes": ["The remaining notes are on the crystal's structure and ground state.", "The crystal lies 50 meV per atom above another structure of this formula, one from Alexandria in space group Fm-3m."]}, "run_times": {"this_property": ["Our DFT code, r²SCAN single point with Bader charges (9 atoms, 648 k-points): 50 s on 4 vCPUs (Intel Xeon)."]}}